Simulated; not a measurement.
{"formula": "Sr2Cu3Ga5", "space_group": "P-4m2", "property": "orbital make-up of the electronic states", "method": {"name": "r²SCAN, with Löwdin's projections of the states", "program": "our DFT code", "known_error": "In our tests on 61 crystals, our DFT code and VASP agreed within 0.05 eV on a centre and 1 point on a share nine times in ten, but another choice of orbitals often changes a share by 10 to 60% of itself, and typically moves a centre by 0.1 eV, or by 0.3 for an early metal's d and 0.7 for a metal's p."}, "notes": ["Our DFT code projects the states on free atoms' orbitals, made orthogonal by Löwdin's method, and our own script averages over energy, so counts and shares are approximate.", "A shell's centre is the mean energy of the middle 80% of its filled states, over all its element's atoms, and its marks are the means around their 10% and 90% points. Its count includes its share of the bonds, so a formally empty shell has one too.", "Energies are from the Fermi level, and states are counted down to −12 eV, or −17 for Ga 4s and Ga 4p. A shell may have gaps between its marks, so its centre is a mean and needn't be a level. Weight in a distant band can pull a mark far out, and the centre too.", "Densities of states are of both spins, and are converged to about 5%, except beside narrow peaks and in dips. Those at the Fermi level are averaged over about 0.1 eV, so beside a steep edge they take in its tail.", "The rest of the states lies in shells that aren't named, such as most elements' outer s, or in no orbital, as between the atoms. Most metals' empty p shells aren't projected on, so their neighbours' counts and shares take in part of that weight.", "The empty d shell of Sr is projected on for the shares, and not for the counts.", "The d shell of Sr is wide enough to take in part of the neighbours' states, so its weight at the Fermi level can be too high."], "values": {"filled_shells": {"Cu 3d": {"electrons_per_atom": 9.8, "centre_eV": -3.07, "lower_mark_eV": -3.9, "upper_mark_eV": -2.0}, "Ga 4s": {"electrons_per_atom": 1.2, "centre_eV": -6.19, "lower_mark_eV": -9.3, "upper_mark_eV": -1.9}, "Ga 4p": {"electrons_per_atom": 2.4, "centre_eV": -2.87, "lower_mark_eV": -7.2, "upper_mark_eV": -0.5}}, "states_at_the_fermi_level_per_eV_per_atom": 0.33, "mean_states_per_eV_per_atom_in_ranges_from_the_fermi_level": {"−1.5 to 0 eV": 0.41, "−0.3 to 0 eV": 0.37, "0 to 0.3 eV": 0.31, "0 to 1.5 eV": 0.34}, "shares_at_the_fermi_level_percent": {"Ga 4p": 50, "Sr 4d": 21, "Ga 4s": 10, "Cu 3d": 8, "the rest": 11}, "states_at_the_fermi_level_per_eV_per_atom_of_its_element": {"Sr 4d": 0.36, "Cu 3d": 0.087, "Ga 4s": 0.066, "Ga 4p": 0.34}}, "structure": {"cell": {"a": 4.355, "c": 10.206}, "sites": [["Sr", "2g", 0, 0.5, 0.2405], ["Cu", "1a", 0, 0, 0], ["Cu", "2g", 0, 0.5, 0.8899], ["Ga", "1b", 0.5, 0.5, 0], ["Ga", "1c", 0.5, 0.5, 0.5], ["Ga", "1d", 0, 0, 0.5], ["Ga", "2g", 0, 0.5, 0.65]], "relaxed_in": "r²SCAN", "starting_structure": "a calculated one from the Alexandria database"}, "ground_state": {"method": "r²SCAN", "program": "our DFT code", "energy_above_hull_meV_per_atom": 77, "magnetic_order": "none"}, "notes_on_the_results": {"notes": ["Within 1.5 eV of the Fermi level the density of states, per eV and atom and averaged over about 0.1 eV, is highest (0.53) at the lower end of that range. Within 1.5 eV of the Fermi level it is lowest (0.25) at +0.35 eV.", "The remaining notes are on the crystal's structure and ground state.", "Another structure of this formula, one from Alexandria in space group Ibam, lies 39 meV per atom below the crystal."]}, "run_times": {"this_property": ["Our DFT code, r²SCAN single point with density of states, 2 runs (10 atoms, 256 k-points, 1,575-point k-mesh for the density of states): 36 to 47 s each on 16 vCPUs (Intel Xeon).", "Of these, the runs added for the analysis of the shells (methods run: r²SCAN) used 13 vCPU-minutes.", "Of these, the runs added for the analysis of the Fermi level (methods run: r²SCAN) used 9.6 vCPU-minutes.", "A calculation may also rest on runs that weren't added for it."]}}